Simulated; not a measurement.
{"material": "amorphous Hf₉₅La₅ oxide", "family": "amorphous high-κ oxides", "design": {"base": "Hf", "second": "La", "second_percent": 5, "third": null, "third_percent": 0, "fourth": null, "fourth_percent": 0, "nitrogen": 0}, "nominal_atomic_percent": {"Hf": 31.93, "La": 1.68, "O": 66.39}, "method": "One cell of this glass, which learned potentials quenched from the melt and DFT then relaxed. One cell's values scatter about the glass's. Springs kept the hot anions from pairing. So fast a quench leaves more disorder than a real glass has, and the composition may really crystallise or unmix. VASP then calculated the cells in r²SCAN+rVV10 at one k-point, without spin. A cell counts as relaxed if no force is over 0.15 eV/Å. A learned potential proposes how the ions follow a strain or a field, and directions in which it slides are pinned. That can leave one cell's modulus a fifth too high. The moduli are Voigt's averages, an upper bound. Neighbours are counted within 1.32 times the cation's usual distance to its three nearest anions, and their means are over the cations. The mean bond length averages each kind of bond's median. The formation energy is from the elements' crystals and molecules, whose runs had their own cutoff and k-meshes, with no correction. The electrons' responses are plain r²SCAN's. The spectrum is of independent electrons on a finer mesh, with the empty bands raised by HSE06's shift. Tauc's line is fitted where α is 30,000 to 200,000 per cm, and no gap is given where it ends well below the cells' lowest transitions. The index is at 633 nm, from ε∞ in a finite field, with that spectrum's dispersion.", "check_against_measurements": {"summary": "Against measurements on dense films and bulk glasses of oxides and oxynitrides, this method's mean error, and its root-mean-square error in a change, were: density 1% low and 5% (45 cases); Young's modulus 18% low and 21% (29 cases); index 1% high and 3% (34 cases); dielectric constant κ 3% low and 37% (76 cases); Tauc gap 13% low and 23% (31 cases, and 1 with no value). Over amorphous materials of all sorts, they were 1% high and 2% for 50 bond lengths, and 1% high and 13% for 53 coordination numbers. No formation energy or thermal conductivity was compared.", "properties": {"density": {"bar": "met", "least_change_taken_as_resolved": "12%"}, "Young's modulus": {"bar": "missed, with an error in a change of 21% (23% among films), against a bar of 11% and 64% for predicting no change", "least_change_taken_as_resolved": "26%"}, "refractive index": {"bar": "missed, with an error in a change of 4.1% among films, against a bar of 3.5% and 19% for predicting no change", "least_change_taken_as_resolved": "7%"}, "dielectric constant κ": {"bar": "missed, with an error in a change of 37% (45% among films), against a bar of 15% and 90% for predicting no change", "least_change_taken_as_resolved": "57%"}, "Tauc gap": {"bar": "missed, with an error in a change of 23%, against a bar of 9% and 39% for predicting no change", "least_change_taken_as_resolved": "26%"}, "mean bond length": {"bar": "missed, with an error in a change of 2.7% among films, against a bar of 2% and 22% for predicting no change", "least_change_taken_as_resolved": "4%"}, "mean coordination number": {"bar": "missed, with an error in a change of 13% (15% among films), against a bar of 10% and 69% for predicting no change", "least_change_taken_as_resolved": "17%"}}}, "atoms_in_the_cell": {"Hf": 32, "La": 2, "O": 67}, "density_g_per_cm3": 9.166, "mean_coordination": 6.412, "mean_bond_length_angstrom": 2.113, "formation_energy_ev_per_atom": -3.737, "static_dielectric_constant": 18.48, "refractive_index": 2.078, "tauc_gap_ev": 5.37, "electronic_dielectric_constant": 4.196, "hse06_gap_between_levels_at_gamma_ev": 5.144, "failures": ["It gave no elastic constants. They came out unstable, which this method's noise can cause."], "structure_from_the_learned_potential": {"cubic_cell_side_angstrom": 10.902, "positions_angstrom": {"Hf": [[6.636, 0.531, 9.525], [0.94, 6.447, 2.979], [2.992, 10.682, 6.598], [3.177, 0.81, 3.39], [9.38, 5.045, 1.044], [7.639, 5.924, 6.17], [5.055, 3.311, 0.792], [1.392, 3.694, 0.097], [10.134, 10.152, 8.179], [2.689, 3.393, 8.146], [7.133, 3.785, 3.164], [1.33, 8.116, 9.099], [1.118, 0.495, 0.094], [7.867, 7.283, 2.932], [3.341, 4.334, 3.374], [2.76, 8.854, 1.702], [6.83, 3.477, 8.573], [8.847, 9.422, 0.351], [5.41, 9.402, 4.428], [0.196, 1.035, 5.637], [0.473, 4.789, 6.008], [6.936, 8.642, 7.723], [5.982, 0.42, 1.727], [5.122, 2.681, 6.168], [10.765, 10.086, 2.967], [9.523, 5.664, 8.846], [10.213, 8.063, 5.776], [4.325, 9.116, 9.717], [6.975, 6.53, 10.549], [3.48, 6.159, 0.01], [0.131, 3.017, 3.08], [9.927, 2.466, 8.645]], "La": [[3.815, 6.565, 5.917], [7.777, 0.668, 5.405]], "O": [[6.668, 2.377, 1.661], [2.242, 2.564, 3.478], [10.369, 4.002, 10.174], [10.4, 10.596, 1.037], [10.611, 0.779, 9.566], [0.628, 3.256, 7.582], [3.19, 7.262, 9.28], [4.482, 0.738, 4.995], [5.238, 4.292, 2.628], [9.782, 6.005, 6.666], [7.491, 5.573, 1.652], [6.035, 7.78, 3.589], [9.129, 9.015, 2.478], [9.841, 6.425, 2.526], [1.119, 4.641, 4.027], [3.061, 6.29, 3.562], [2.07, 2.11, 9.879], [10.563, 9.05, 9.862], [8.838, 3.963, 7.82], [6.479, 1.684, 7.394], [0.504, 8.653, 7.379], [8.127, 9.933, 9.216], [6.612, 9.777, 5.995], [0.74, 2.134, 1.239], [6.652, 2.557, 4.648], [4.277, 7.963, 0.662], [3.121, 4.234, 1.197], [7.543, 5.403, 4.249], [5.296, 5.269, 10.83], [1.876, 0.154, 4.854], [9.54, 1.028, 7.062], [8.887, 8.958, 7.11], [6.081, 7.182, 6.474], [1.05, 0.21, 7.251], [0.729, 6.802, 5.077], [8.106, 1.978, 9.341], [4.197, 4.177, 5.132], [9.119, 3.537, 2.514], [6.595, 4.329, 6.67], [3.35, 1.771, 7.023], [4.251, 1.66, 1.819], [1.929, 6.951, 1.134], [7.865, 6.732, 8.332], [5.141, 10.635, 10.84], [0.472, 4.687, 1.652], [5.576, 10.113, 8.358], [2.269, 9.576, 10.749], [5.881, 7.827, 9.389], [4.668, 3.729, 7.974], [7.382, 8.089, 0.923], [2.534, 4.722, 9.688], [4.253, 9.972, 2.705], [10.263, 10.013, 5.048], [2.929, 9.551, 8.269], [5.658, 2.369, 10.02], [7.584, 0.076, 0.536], [10.634, 3.006, 5.181], [8.536, 7.568, 4.876], [7.746, 4.673, 10.032], [1.162, 8.508, 3.029], [3.77, 8.978, 5.58], [0.454, 6.389, 8.931], [1.834, 10.761, 2.082], [9.176, 6.639, 10.662], [2.275, 4.995, 6.817], [6.74, 10.686, 3.433], [10.451, 1.109, 3.589]]}}, "structure_relaxed_by_dft": {"cubic_cell_side_angstrom": 10.856, "positions_angstrom": {"Hf": [[6.613, 0.537, 9.461], [0.921, 6.433, 2.924], [2.969, 10.6, 6.569], [3.147, 0.811, 3.382], [9.312, 5.023, 1.009], [7.623, 5.888, 6.162], [5.032, 3.293, 0.804], [1.395, 3.675, 0.084], [10.1, 10.127, 8.141], [2.692, 3.341, 8.073], [7.12, 3.75, 3.16], [1.339, 8.088, 9.106], [1.078, 0.482, 0.092], [7.835, 7.249, 2.948], [3.324, 4.322, 3.378], [2.754, 8.808, 1.703], [6.796, 3.474, 8.544], [8.831, 9.39, 0.389], [5.37, 9.331, 4.397], [0.278, 1.263, 5.731], [0.434, 4.815, 5.92], [6.901, 8.617, 7.686], [5.958, 0.406, 1.711], [5.155, 2.604, 6.118], [10.756, 10.094, 3.013], [9.486, 5.694, 8.821], [10.159, 8.063, 5.748], [4.303, 9.078, 9.676], [6.93, 6.536, 10.551], [3.475, 6.116, 0.012], [0.101, 3.03, 3.046], [9.887, 2.479, 8.595]], "La": [[3.794, 6.527, 5.934], [7.859, 0.536, 5.308]], "O": [[6.641, 2.36, 1.651], [2.202, 2.559, 3.491], [10.362, 3.988, 10.065], [10.322, 10.62, 1.09], [10.527, 0.797, 9.53], [0.678, 2.948, 7.284], [3.197, 7.21, 9.236], [4.478, 0.719, 4.953], [5.226, 4.265, 2.636], [9.759, 6.028, 6.666], [7.435, 5.56, 1.647], [5.974, 7.685, 3.593], [9.136, 8.965, 2.507], [9.772, 6.373, 2.53], [1.139, 4.638, 3.97], [3.048, 6.28, 3.537], [2.022, 2.085, 9.79], [10.558, 9.075, 9.874], [8.833, 3.999, 7.768], [6.47, 1.655, 7.409], [0.452, 8.558, 7.386], [8.081, 9.872, 9.196], [6.539, 9.729, 5.968], [0.751, 2.124, 1.235], [6.69, 2.478, 4.625], [4.273, 7.907, 0.674], [3.104, 4.232, 1.208], [7.556, 5.36, 4.237], [5.29, 5.228, 10.759], [1.842, 0.205, 4.857], [9.515, 1.049, 7.017], [8.818, 9.019, 7.038], [6.03, 7.124, 6.47], [1.038, 0.149, 7.242], [0.695, 6.767, 5.023], [8.094, 1.994, 9.296], [4.176, 4.117, 5.133], [9.058, 3.503, 2.412], [6.578, 4.272, 6.63], [3.373, 1.711, 6.991], [4.213, 1.655, 1.809], [1.897, 6.936, 1.086], [7.842, 6.749, 8.271], [5.117, 10.595, 10.789], [0.453, 4.683, 1.602], [5.519, 10.076, 8.307], [2.281, 9.539, 10.706], [5.86, 7.802, 9.361], [4.657, 3.683, 7.937], [7.331, 8.086, 0.972], [2.563, 4.661, 9.628], [4.23, 9.929, 2.692], [10.233, 9.97, 5.036], [2.893, 9.453, 8.223], [5.652, 2.365, 9.983], [7.561, 0.09, 0.54], [10.398, 3.16, 5.08], [8.449, 7.541, 4.907], [7.776, 4.692, 10.004], [1.162, 8.477, 3.019], [3.71, 8.915, 5.536], [0.487, 6.342, 8.969], [1.821, 10.717, 2.078], [9.123, 6.689, 10.635], [2.205, 4.955, 6.814], [6.729, 10.563, 3.39], [10.407, 1.161, 3.684]]}}, "run_times": ["melt and quench on the learned potential PET-MAD-S 1.6 (with VASP's single points, to correct its pressure), 5 runs (101 atoms): 5,408 to 8,003 s each on 4 vCPUs (AMD EPYC, Intel Xeon).", "r²SCAN+rVV10 relaxation in VASP, 6 runs (99 to 101 atoms): 269 to 3,070 s each on 16 vCPUs (AMD EPYC, Intel Xeon).", "r²SCAN response to a field in VASP, 4 runs (101 atoms): 1,286 to 3,532 s each on 16 vCPUs (AMD EPYC, Intel Xeon).", "r²SCAN+rVV10 force constants in VASP, 4 runs (101 atoms): 771 to 1,307 s each on 16 vCPUs (AMD EPYC, Intel Xeon).", "r²SCAN+rVV10 elastic constants in VASP, with no result: 1,615 s on 16 vCPUs (AMD EPYC).", "HSE06 levels in VASP, 4 runs (101 atoms): 266 to 381 s each on 16 vCPUs (AMD EPYC, Intel Xeon).", "r²SCAN optical spectrum in VASP, 4 runs (101 atoms): 659 to 1,231 s each on 16 vCPUs (AMD EPYC, Intel Xeon).", "r²SCAN+rVV10 elastic constants in VASP, 5 runs (99 to 101 atoms): 896 to 2,340 s each on 16 vCPUs (AMD EPYC, Intel Xeon).", "melt and quench on the learned potential PET-MAD-S 1.6 (99 atoms): 3,084 s on 4 vCPUs (Intel Xeon)."]}